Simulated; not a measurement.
{"step": "CH3C(CH)NCHCHNC(CH2)CH3* → CH3C(CH)NCHCHNC(CH)CH3* + H*", "face": "NiAl(110)", "about": "Part of a network of reactions for the thermal atomic layer deposition of NiAl on itself. The slab was cut from the crystal at rev-vdW-DF2's lattice (a = 2.881 Å), and is 6.2 Å thick, with its lowest 50% of atoms held and Al and Ni outermost. In rev-vdW-DF2 it had the lowest surface energy of 8 endings of 5 low-index faces that aren't polar, each in its smallest cell, at chemical potentials midway between those of the film's equilibria with its two neighbouring solids. In rev-vdW-DF2's tests of this slab with Cl, CO and an adatom, a finer k-mesh than the energies' moved an energy of adsorption by up to 0.02 eV (1.2%), a wider cell (where the site was the same) by 0.01 eV (1.1%), and more held layers by 0.04 eV (2.9%), where the percentages are of those energies' mean size.", "method": "Plane-wave PAW DFT in our DFT code. rev-vdW-DF2 made the structures and vibrations, from starts that learned potentials proposed, and r²SCAN+rVV10, optB88-vdW and RPBE are single points on those structures. optB88-vdW is close kin to rev-vdW-DF2, so their agreement shows little, and RPBE has no dispersion, so it binds large fragments too weakly. A star marks what is adsorbed. Each fragment is alone in its cell on a clean face, where a film that grows is crowded and rough. Energies are electronic, with no zero-point energy unless they say so. The slab is Al56Ni56, with its lowest 56 atoms held, in a cell of 1.64 nm² by 25 Å, with a dipole correction. Its k-mesh is 2×2 shifted for structures and 3×3 for energies, which are extrapolated from a Gaussian smearing of 0.2 eV. Each energy had a search for lower electronic states. rev-vdW-DF2's also tested for a magnet, and the other methods have spin only where it found one. Wavenumbers are with the slab held still, so by the reduced mass the stretch of a bond to one of its atoms is too low, by up to about half where that atom is much the lighter. Reactants and products are each at their lowest found, and apart, from runs that aren't among those timed here. Atoms count as bonded within 1.22 times the sum of their covalent radii plus 0.1 Å, and hollows of different stacking aren't told apart.", "search": "The learned potential PET-MAD began 18 scans and 40 guesses with the bonds half made, and refined the lowest, which it also tried at 24 other places. Another learned potential climbed from 32 copies of the lowest tops. DFT tried 4 of the lowest paths, and a lower one may exist. Moves between sites and conformers are taken to be faster than the step. One calculator jumped between all these structures, which is the likely cause of any warning on its trajectory's energy.", "known_errors": ["Against 15 barriers of small molecules on Ru, Rh, Ir and NiAl, derived from measurements (three are those of functionals that match molecular beams, one of them RPBE), the mean absolute error was 0.41 eV (46% of the mean size) in rev-vdW-DF2, 0.50 (55%) in r²SCAN+rVV10, 0.35 (39%) in optB88-vdW and 0.16 (18%) in RPBE. On average rev-vdW-DF2 put the 7 from the gas 0.56 eV (77%) too low, the 5 splittings on the surface 0.29 eV (31%) too low and the 3 recombinations 0.28 eV (22%) too high. In rev-vdW-DF2, 29 differences between them of over 0.2 eV (0.87 on average) were 58% off, and 86% had the right sign. So rev-vdW-DF2 missed our pass mark (0.2 eV and 25%, with differences under 50% off and 85% right in sign). RPBE met it. Trends between faces are barely tested. No measured case had a halogen, a precursor or a large ligand, or was on Mo or a silicide.", "A random 162 steps were searched again on PET-MAD alone, about three times as hard and from another seed. In rev-vdW-DF2 its top was over 0.1 eV lower (about 14% of a typical barrier) in 24, and that much higher in 11. Only 10 of the lower ones were converged saddles that lead to the products, and those were at most 0.5 eV lower.", "As a test of the program alone, VASP made r²SCAN+rVV10 single points on the same structures for 1099 steps of smaller fragments without spin. Its barriers differed from our DFT code's by a mean 0.004 eV (0.6% of their mean size), and by at most 0.03."], "outcome": "The top is a saddle that was converged on DFT's forces, with a negative curvature along its mode. DFT relaxations from its two sides gave the structures before and after it. Those could stop at 0.05 eV/Å, so either may be a shelf and no true minimum.", "top_above_the_reactants_eV": {"rev-vdW-DF2": 0.39, "r²SCAN+rVV10": 0.4, "optB88-vdW": 0.41, "RPBE": 0.22, "range": "0.19 eV, 54% of their mean size (0.02 eV without RPBE)"}, "reaction_energy_eV": {"rev-vdW-DF2": -0.13, "r²SCAN+rVV10": -0.2, "optB88-vdW": -0.13, "RPBE": -0.3, "range": "0.17 eV, 89% of their mean size (0.07 eV without RPBE)", "signs": "agree"}, "rates": {"about": "By transition-state theory, at kT/h over the highest in free energy of the top and the two sides, with no tunnelling, diffusion or count of equivalent paths. Where two fragments meet, a constant is per site, and is to be multiplied by both coverages. The adsorbate's atoms vibrate harmonically on a rigid slab, with imaginary modes and those under 50 cm⁻¹ raised to that, which understates the entropy of what is loosely bound.", "°C": [200, 300, 400], "forward": {"rev-vdW-DF2_zero_point_change_to_the_top_eV": -0.1, "rev-vdW-DF2_prefactor_over_the_top_at_300_°C_per_s": "5.9e+12", "log10_rate_constant_per_s": {"rev-vdW-DF2": [9.7, 10.2, 10.7], "r²SCAN+rVV10": [9.6, 10.2, 10.6], "optB88-vdW": [9.5, 10.1, 10.6], "RPBE": [11.4, 11.7, 11.9], "range": [1.9, 1.6, 1.3], "range_without_RPBE": [0.2, 0.1, 0.1]}}, "backward": {"rev-vdW-DF2_zero_point_change_to_the_top_eV": -0.01, "rev-vdW-DF2_prefactor_over_the_top_at_300_°C_per_s": "9.5e+12", "log10_rate_constant_per_s": {"rev-vdW-DF2": [7.5, 8.5, 9.2], "r²SCAN+rVV10": [6.7, 7.8, 8.6], "optB88-vdW": [7.3, 8.3, 9.0], "RPBE": [7.4, 8.4, 9.2], "range": [0.8, 0.7, 0.6], "range_without_RPBE": [0.8, 0.7, 0.6]}}}, "in_rev-vdW-DF2": {"apart": {"CH3C(CH)NCHCHNC(CH2)CH3*": "C to 1 Al and 1 Ni; N to 1 Al (×2); C to 1 Ni (×2); C to 1 Al", "CH3C(CH)NCHCHNC(CH)CH3*": "C to 1 Al and 1 Ni (×2); N to 1 Al (×2)", "H*": "H to 1 Al and 2 Ni"}, "along_the_path": {"before": {"eV_against_the_top_on_the_structures_mesh": -0.41, "parting_C15–H16_Å": 1.15, "bonded": "C to 1 Al and 1 Ni (×2); N to 1 Al (×2); H to 1 Ni"}, "top": {"eV_against_the_top_on_the_structures_mesh": 0.0, "parting_C15–H16_Å": 1.7, "bonded": "C to 1 Al and 1 Ni (×2); N to 1 Al (×2); H to 1 Ni"}, "after": {"eV_against_the_top_on_the_structures_mesh": -0.53, "parting_C15–H16_Å": 2.7, "bonded": "C to 1 Al and 1 Ni (×2); N to 1 Al (×2); H to 1 Al and 2 Ni"}}, "at_the_top": {"bonds_to_the_slab_Å": {"C1–Ni(s)": [2.0], "C1–Al(s)": [2.09], "N8–Al(s)": [1.94], "N13–Al(s)": [1.95], "C15–Ni(s)": [2.03], "C15–Al(s)": [2.12], "H16–Ni(s)": [1.5]}, "own_bonds_Å": {"C1–C3": 1.41, "C3–C4": 1.5, "C3–N8": 1.35, "N8–C9": 1.4, "C9–C11": 1.36, "C11–N13": 1.4, "N13–C14": 1.34, "C14–C15": 1.42, "C14–C18": 1.5}, "bader_charge_e": -2.32, "bader_charges_e": {"C1": -0.73, "C3": 0.47, "C4": 0.02, "N8": -1.4, "C9": 0.37, "C11": 0.35, "N13": -1.39, "C14": 0.5, "C15": -0.64, "C18": 0.02}, "work_function_eV": {"clean": 4.87, "with_it": 3.92}, "d_band_centre_of_the_bonded_atoms_when_clean_eV": -1.54, "largest_move_of_a_slab_atom_Å": 0.15, "wavenumbers_cm-1": "806i 66 72 106 110 179 184 188 207 260 270 277 293 310 319 331 413 476 537 547 562 590 611 645 721 740 774 860 867 889 914 995 999 1000 1005 1054 1136 1160 1189 1280 1326 1335 1346 1348 1369 1388 1398 1425 1427 1440 1446 1596 1821 2931 2931 2982 2985 3007 3028 3041 3049 3050 3066", "structure_Å": "C1 0.00 0.00 1.57; H2 0.38 0.87 2.11; C3 -0.35 -1.05 2.44; C4 -0.04 -0.96 3.91; H5 0.29 0.05 4.17; H6 -0.91 -1.23 4.52; H7 0.78 -1.66 4.17; N8 -0.97 -2.16 1.97; C9 -1.19 -3.26 2.79; H10 -0.40 -3.51 3.51; C11 -2.27 -4.08 2.79; H12 -2.25 -4.90 3.51; N13 -3.41 -3.96 1.98; C14 -4.62 -4.24 2.48; C15 -5.76 -4.14 1.63; H16 -5.86 -2.48 1.31; H17 -6.71 -4.23 2.18; C18 -4.78 -4.67 3.91; H19 -4.29 -3.96 4.59; H20 -4.32 -5.66 4.07; H21 -5.84 -4.75 4.18; Al(s) 1.35 -0.57 0.08; Ni(s) -1.00 0.40 -0.12; Al(s) -1.04 -2.24 0.03; Al(s) -3.32 -3.89 0.04; Al(s) -5.72 -5.58 0.07; Ni(s) -5.79 -3.06 -0.08"}}, "notes": ["Whatever has over nine atoms other than H is in a wider cell than the rest. Each energy is taken against its own cell's clean slab."], "run_times": ["a search for a fragment's poses with the learned potential PET-MAD (133 atoms): 1,047 s on 16 vCPUs (AMD EPYC).", "a search for a step's saddles with the learned potential PET-MAD (133 atoms): 2,883 s on 16 vCPUs (AMD EPYC).", "rev-vdW-DF2 search for a saddle and its ends in our DFT code, with the learned potential PET-MAD choosing the steps, 2 runs (133 atoms): 881 to 1,632 s each on 16 vCPUs (AMD EPYC, Intel Xeon).", "rev-vdW-DF2 relaxation of a slab in our DFT code (112 atoms): 39 s on 16 vCPUs (AMD EPYC).", "rev-vdW-DF2 single point on a slab in our DFT code, with a search for lower electronic states, 3 runs (112 to 133 atoms): 30 to 555 s each on 16 vCPUs (AMD EPYC).", "r²SCAN+rVV10 single point on a slab in our DFT code, with a search for lower electronic states, 2 runs (112 to 133 atoms): 181 to 212 s each on 16 vCPUs (AMD EPYC).", "optB88-vdW single point on a slab in our DFT code, with a search for lower electronic states, 2 runs (112 to 133 atoms): 49 to 98 s each on 16 vCPUs (AMD EPYC).", "RPBE single point on a slab in our DFT code, with a search for lower electronic states, 2 runs (112 to 133 atoms): 39 to 85 s each on 16 vCPUs (AMD EPYC).", "searches for saddles and their ends with a learned potential, and not DFT (133 atoms): 10 s on one shared H100.", "rev-vdW-DF2 force constants of an adsorbate by finite differences in our DFT code, 4 runs (133 atoms): 1,049 to 1,609 s each on 16 vCPUs (AMD EPYC)."]}